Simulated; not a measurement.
{"formula": "HoMnO3", "space_group": "Pnma", "property": "electronic permittivity and Born charges", "method": {"name": "HSE06 perturbation theory, with the ions held, on the structure from r²SCAN+U (U = 1.7 eV on Mn), in its magnetic order", "program": "our DFT code", "known_error": "In our tests of HSE06 on 15 magnetic insulators, beside four in which it gave no value or didn't finish, the electronic permittivity was typically 6% from the measured one, and no crystal's mean error was much over 10%, except in two compounds of Eu, whose values were 20 and 51% too high, but no tested crystal had 4f in the core."}, "notes": ["The indices and the reflectance, at normal incidence, hold well below the gap and above the vibrations, and the polarisability is by Clausius and Mossotti's relation. A single permittivity is a mean over directions, and the single index and the reflectance follow from the mean electronic permittivity. The principal indices are listed lowest first, and the birefringence is their spread.", "Tensors have x along a and y in the plane of a and b, and a Born tensor is that of the atom at its site's listed position, with a row for each direction of the field. An element's sites are numbered in the structure's order.", "The structure's stability wasn't tested in HSE06.", "The remaining notes are on the crystal's structure and ground state.", "A real form can lie above another if it is made at high pressure or temperature. DFT can also misrank two forms, as r²SCAN puts rutile above anatase, and hcp Co above bcc.", "Ho is calculated as trivalent, with its 4f electrons held in the core, so their moment and levels are left out. Its PAW file is pslibrary's, regenerated with an added f projector that was set by agreement with VASP.", "In our tests on oxides, the gap in r²SCAN with a U missed measured ones by 0.5 eV on average, and was about as often too wide as too narrow.", "r²SCAN+U can choose the wrong magnetic order, or give one to a crystal that really has none."], "caution": "Some of these results are doubtful; see the notes after them.", "structure": {"cell": {"a": 5.815, "b": 7.357, "c": 5.244}, "sites": [["Ho", "4c", 0.0848, 0.25, 0.4811], ["Mn", "4a", 0, 0, 0], ["O", "4c", 0.4588, 0.25, 0.6182], ["O", "8d", 0.1725, 0.5558, 0.7001]], "relaxed_in": "r²SCAN+U (U = 1.7 eV on Mn)", "starting_structure": "a calculated one from the Materials Project"}, "values": {"electronic_permittivity": 4.92, "refractive_index": 2.22, "principal_refractive_indices": [2.186, 2.198, 2.27], "birefringence": 0.084, "reflectance_below_the_gap": 0.143, "electronic_polarisability_Å3_per_formula_unit": 7.58, "electronic_permittivity_tensor": [[4.78, 0, 0], [0, 4.83, 0], [0, 0, 5.15]], "born_charges_e": [{"site": "Ho", "mean": 3.8, "tensor": [[3.73, 0, -0.15], [0, 3.66, 0], [0.61, 0, 4.03]]}, {"site": "Mn", "mean": 3.37, "tensor": [[3.11, -0.29, -0.28], [-0.36, 3.49, -0.29], [-0.01, 0.28, 3.52]]}, {"site": "O1", "mean": -2.35, "tensor": [[-1.85, 0, -0.18], [0, -3.15, 0], [-0.16, 0, -2.05]]}, {"site": "O2", "mean": -2.41, "tensor": [[-2.49, 0.06, 0.55], [0.07, -2.0, 0.06], [0.29, 0.12, -2.75]]}]}, "ground_state": {"method": "r²SCAN+U", "program": "our DFT code", "energy_above_hull_meV_per_atom": 13, "magnetic_order_without_4f_moments": "ferromagnetic"}, "notes_on_the_results": {"notes": ["Where the gap without exact exchange is narrow or closed, as it is here, HSE06's electronic permittivity can be far off.", "The remaining notes are on the crystal's structure and ground state.", "The crystal lies 13 meV per atom above another structure of this formula, a measured one (COD 4002323) in space group P6_3cm.", "The gap depends on the magnetic order: on the k-points of the final runs in r²SCAN+U, an order with opposed spins at +4.0 meV per Mn has a gap about 0.8 eV wider than the given order's."]}, "run_times": {"this_property": ["Our DFT code, HSE06 single point (20 atoms, 36 k-points, spin-polarised): 3.3 min on 16 vCPUs (Intel Xeon).", "Our DFT code, HSE06 DFPT permittivity and Born charges with their ground state (20 atoms, 36 k-points, 144-point k-mesh for the field's response in a reduced basis, 12-point k-mesh for the exact exchange in that response, spin-polarised): 82 min on 32 vCPUs (Intel Xeon).", "Together these used 45 vCPU-hours."]}}